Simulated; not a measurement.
{"formula": "MgPtAgIn", "space_group": "F-43m", "property": "plasma frequency and Fermi velocity", "method": {"name": "r²SCAN", "program": "The DFT code and BoltzTraP2 26.3.1", "known_error": "In our tests on 28 metals, its plasma frequencies missed the measured ones by 13% in the median and were mostly too high, most of all in the magnets Fe and FeSn, at 1.7 and 2.6 times the measured."}, "notes": ["BoltzTraP2 interpolated the bands from 104 irreducible k-points. The sums over the Fermi surface are at 300 K, without spin–orbit coupling. The plasma frequency is Drude's, unscreened. All electrons are taken to have one mean free path λ, which isn't calculated. Correlations that make electrons heavier are left out."], "values": {"plasma_frequency_eV": 7.92, "rms_fermi_velocity_1e5_m_per_s": 12.3, "resistivity_times_mean_free_path_1e-16_ohm_m2": 9.66}, "structure": {"cell": {"a": 6.543}, "sites": [["Mg", "4a", 0, 0, 0], ["Pt", "4c", 0.25, 0.25, 0.25], ["Ag", "4d", 0.75, 0.75, 0.75], ["In", "4b", 0.5, 0.5, 0.5]], "relaxed_in": "r²SCAN", "starting_structure": "a calculated one from the Alexandria database"}, "ground_state": {"method": "r²SCAN", "program": "dft", "energy_above_hull_meV_per_atom": 36, "magnetic_order": "none"}, "notes_on_the_results": {"notes": ["On their own k-mesh, these sums have 0.28 states per eV and atom at the Fermi level."]}, "run_times": {"this_property": ["r²SCAN single point with band energies, 3 runs (4 atoms, 9×9×9 k-mesh): from 7 s (bands at 104 k-points) to 21 s (bands at 320 k-points) on 4 vCPUs (AMD EPYC), summing to 36 s.", "BoltzTraP2, band interpolation and Boltzmann transport, 2 runs (4 atoms, 3 bands): 6 s (45 irreducible k-points) and 7 s (104 irreducible k-points) on 4 vCPUs (AMD EPYC).", "Together these used 3.3 vCPU-minutes."]}}